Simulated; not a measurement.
{"formula": "SnSe2", "space_group": "P-3m1", "property": "electric field gradients and quadrupole couplings", "method": {"name": "r²SCAN+rVV10", "program": "dft", "known_error": "In our tests on 74 crystals, 83 quadrupole couplings of various elements lay typically 10% from the measured ones, and within 25% four times in five, though small ones can be far off."}, "notes": ["The gradients are for atoms at rest. Vzz is the tensor's principal value of largest size.", "Spin–orbit coupling is left out, which can move the gradients at and beside Sn. In our tests it moved some heavy elements' by next to nothing, and Bi's in Bi₂Se₃ by over half."], "caution": "The crystal's structure or ground state is in some doubt; see the notes after the results.", "values": {"sites": {"Sn": {"Vzz_1e21_V_per_m2": 0.112, "asymmetry": 0.0}, "Se": {"Vzz_1e21_V_per_m2": -7.52, "asymmetry": 0.0, "Vzz_axis": "along c"}}}, "structure": {"cell": {"a": 3.825, "c": 6.233}, "sites": [["Sn", "1a", 0, 0, 0], ["Se", "2d", "1/3", "2/3", 0.2529]], "relaxed_in": "r²SCAN+rVV10", "starting_structure": "a measured one from the Crystallography Open Database"}, "ground_state": {"method": "r²SCAN+rVV10", "program": "dft", "energy_above_hull_meV_per_atom": 0, "magnetic_order": "none"}, "notes_on_the_results": {"notes": ["By Löwdin's projections, Se's p orbital along the axis of Vzz holds 1.57 electrons, and the two across it 1.43 each on average. These counts move charge from anions to cations, so they compare only between sites with like neighbours, and to about 0.03 electron. So small an imbalance says little about the gradient.", "The remaining notes are on the crystal's structure and ground state.", "At its size, the gap in r²SCAN+rVV10 is typically 20 to 40% too narrow, by our tests, and can be under half the real one."]}, "run_times": {"this_property": ["r²SCAN+rVV10 single point with electric field gradients (3 atoms, 576 k-points): 5 s on 4 vCPUs (AMD EPYC).", "r²SCAN+rVV10 single point (3 atoms, 576 k-points): 5 s on 4 vCPUs (AMD EPYC).", "Together these used 40 vCPU-seconds."]}}